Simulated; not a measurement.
{"material": "amorphous Hf₀.₈Ti₀.₂O₂ on 4H-SiC", "family": "amorphous insulators on GaN and silicon carbide", "design": {"channel": "4H-SiC", "host": "Hf", "guest": "Ti", "share": 0.2, "nitrogen": 0}, "what": "one periodic stack of amorphous Hf₀.₈Ti₀.₂O₂ and 4H-SiC(0001), with two interfaces", "formula": "Hf24Ti6C120H24O72Si120", "method": "Quenched from the melt with the learned potential PET-MAD, and partly relaxed in r²SCAN with the channel's inner planes held. The barriers use this stack's line-up, HSE06 edges for the channel, and dielectric-dependent PBE0 edges for the vibrating glass. The channel is two mirrored halves, whose backs are capped with hydrogen and face each other across a gap.", "check_against_measurements": {"summary": "Barriers for holes were compared with 18 photoemission values from three groups, mostly of simple oxides on GaN. A change of insulator within one group's values was 0.63 eV off, against 1.03 eV for predicting no change, but among the metal oxides alone it was hardly better than predicting no change. Barriers for electrons failed the same check (1.6 eV off, no better than no change), and oxynitrides, the interface's own dipole and the other properties are unchecked.", "properties": {"barrier for holes": {"bar": "missed, with an error in a change of 0.63 eV, where 0.5 was allowed and predicting no change gives 1.03", "least_change_taken_as_resolved": "0.65 eV"}}, "failed": {"barrier for electrons": "an error in a change of 1.63 eV, against a bar of 0.50 and 1.60 for predicting no change"}}, "known_limit": "Against 12 measured cases on GaN and SiC, ten of this method's conduction edges were within about 0.8 eV, as often high as low. MgO's was about 3 eV too low, and that of an oxide of Al and Ti 1.5 eV too high. So a change in the barrier for electrons between insulators was no better than predicting none.", "caveats": ["By our own rule, a cell is partly crystallised if its cations' strongest Bragg peak is over half a perfect crystal's. Glassy ones have 0.15 to 0.4 of it, and some lie between.", "The hybrid's gaps of these glasses can miss those of real films by about 2 eV either way. Silica's is 9.9 eV against a measured 8.9 (Afanas'ev and Stesmans, 2000), and MgO's barriers on GaN are 2.3 eV for holes and 0.1 for electrons, against a measured 1.2 and 2.8 (Supardan and colleagues, 2019)."], "against_photoemission": "This very pair wasn't compared. In the check's HfO₂ on 4H-SiC, the insulator's conduction edge over the channel's valence edge is 0.23 eV above one group's measured value, and the barrier for holes is 0.57 eV above one group's measured value. This design may miss by another amount.", "quench_ps": 13.8, "partly_crystallised": false, "strongest_bragg_peak_of_the_cations": 0.323, "barriers_ev": {"electrons": 0.528, "holes": 1.931}, "r2scan_gap_at_one_k_point_ev": 2.447, "largest_force_left_ev_angstrom": 0.069, "structure_from_learned_potential": {"lattice_angstrom": [[9.228, 5.328, 0.0], [-9.228, 5.328, 0.0], [0.0, 0.0, 43.619]], "sites_fractional": [["Si", 0.0026, 0.4998, 0.6287], ["Si", 0.1631, 0.8294, 0.6298], ["Si", 0.0028, 0.0025, 0.628], ["Si", 0.1665, 0.3342, 0.6275], ["Si", 0.3356, 0.6673, 0.6285], ["Si", 0.3339, 0.1667, 0.6283], ["Si", 0.5001, 0.4985, 0.6299], ["Si", 0.6685, 0.8408, 0.6271], ["Si", 0.4984, 0.9971, 0.6286], ["Si", 0.6636, 0.327, 0.6289], ["Si", 0.834, 0.6659, 0.6285], ["Si", 0.8357, 0.1664, 0.6274], ["C", 0.1675, 0.666, 0.6145], ["C", 0.3308, 0.9978, 0.615], ["C", 0.1695, 0.169, 0.6135], ["C", 0.335, 0.5004, 0.6144], ["C", 0.4976, 0.8325, 0.613], ["C", 0.501, 0.3328, 0.6144], ["C", 0.6668, 0.6677, 0.6155], ["C", 0.8376, 0.0023, 0.6129], ["C", 0.6655, 0.163, 0.6138], ["C", 0.8325, 0.4965, 0.615], ["C", 0.9999, 0.833, 0.6143], ["C", 0.0014, 0.3349, 0.6133], ["Si", 0.1668, 0.6666, 0.5709], ["Si", 0.3325, 0.9993, 0.5711], ["Si", 0.1673, 0.1672, 0.5705], ["Si", 0.3338, 0.5002, 0.5708], ["Si", 0.4991, 0.8332, 0.5703], ["Si", 0.5001, 0.3333, 0.5709], ["Si", 0.6665, 0.6667, 0.5712], ["Si", 0.8342, 0.0005, 0.5702], ["Si", 0.6662, 0.1658, 0.5707], ["Si", 0.8331, 0.499, 0.571], ["Si", 0.0, 0.8333, 0.5708], ["Si", 0.0003, 0.3339, 0.5703], ["C", 0.1667, 0.5, 0.5562], ["C", 0.3333, 0.8333, 0.5562], ["C", 0.1667, 1.0, 0.5562], ["C", 0.3333, 0.3333, 0.5562], ["C", 0.5, 0.6667, 0.5562], ["C", 0.5, 0.1667, 0.5562], ["C", 0.6667, 0.5, 0.5562], ["C", 0.8333, 0.8333, 0.5562], ["C", 0.6667, 1.0, 0.5562], ["C", 0.8333, 0.3333, 0.5562], ["C", 0.0, 0.6667, 0.5562], ["C", 0.0, 0.1667, 0.5562], ["Si", 0.1667, 0.5, 0.5128], ["Si", 0.3333, 0.8333, 0.5128], ["Si", 0.1667, 1.0, 0.5128], ["Si", 0.3333, 0.3333, 0.5128], ["Si", 0.5, 0.6667, 0.5128], ["Si", 0.5, 0.1667, 0.5128], ["Si", 0.6667, 0.5, 0.5128], ["Si", 0.8333, 0.8333, 0.5128], ["Si", 0.6667, 1.0, 0.5128], ["Si", 0.8333, 0.3333, 0.5128], ["Si", 0.0, 0.6667, 0.5128], ["Si", 0.0, 0.1667, 0.5128], ["C", 0.1667, 0.6667, 0.4984], ["C", 0.3333, 0.0, 0.4984], ["C", 0.1667, 0.1667, 0.4984], ["C", 0.3333, 0.5, 0.4984], ["C", 0.5, 0.8333, 0.4984], ["C", 0.5, 0.3333, 0.4984], ["C", 0.6667, 0.6667, 0.4984], ["C", 0.8333, 0.0, 0.4984], ["C", 0.6667, 0.1667, 0.4984], ["C", 0.8333, 0.5, 0.4984], ["C", 0.0, 0.8333, 0.4984], ["C", 0.0, 0.3333, 0.4984], ["Si", 0.1667, 0.6667, 0.4551], ["Si", 0.3333, 0.0, 0.4551], ["Si", 0.1667, 0.1667, 0.4551], ["Si", 0.3333, 0.5, 0.4551], ["Si", 0.5, 0.8333, 0.4551], ["Si", 0.5, 0.3333, 0.4551], ["Si", 0.6667, 0.6667, 0.4551], ["Si", 0.8333, 0.0, 0.4551], ["Si", 0.6667, 0.1667, 0.4551], ["Si", 0.8333, 0.5, 0.4551], ["Si", 0.0, 0.8333, 0.4551], ["Si", 0.0, 0.3333, 0.4551], ["C", 1.0, 0.5, 0.4408], ["C", 0.1667, 0.8333, 0.4408], ["C", 0.0, 0.0, 0.4408], ["C", 0.1667, 0.3333, 0.4408], ["C", 0.3333, 0.6667, 0.4408], ["C", 0.3333, 0.1667, 0.4408], ["C", 0.5, 0.5, 0.4408], ["C", 0.6667, 0.8333, 0.4408], ["C", 0.5, 1.0, 0.4408], ["C", 0.6667, 0.3333, 0.4408], ["C", 0.8333, 0.6667, 0.4408], ["C", 0.8333, 0.1667, 0.4408], ["Si", 1.0, 0.5, 0.3974], ["Si", 0.1667, 0.8333, 0.3974], ["Si", 0.0, 0.0, 0.3974], ["Si", 0.1667, 0.3333, 0.3974], ["Si", 0.3333, 0.6667, 0.3974], ["Si", 0.3333, 0.1667, 0.3974], ["Si", 0.5, 0.5, 0.3974], ["Si", 0.6667, 0.8333, 0.3974], ["Si", 0.5, 1.0, 0.3974], ["Si", 0.6667, 0.3333, 0.3974], ["Si", 0.8333, 0.6667, 0.3974], ["Si", 0.8333, 0.1667, 0.3974], ["C", 0.1667, 0.6667, 0.3829], ["C", 0.3333, 0.0, 0.3829], ["C", 0.1667, 0.1667, 0.3829], ["C", 0.3333, 0.5, 0.3829], ["C", 0.5, 0.8333, 0.3829], ["C", 0.5, 0.3333, 0.3829], ["C", 0.6667, 0.6667, 0.3829], ["C", 0.8333, 0.0, 0.3829], ["C", 0.6667, 0.1667, 0.3829], ["C", 0.8333, 0.5, 0.3829], ["C", 0.0, 0.8333, 0.3829], ["C", 0.0, 0.3333, 0.3829], ["H", 0.1667, 0.6667, 0.3584], ["H", 0.3333, 0.0, 0.3584], ["H", 0.1667, 0.1667, 0.3584], ["H", 0.3333, 0.5, 0.3584], ["H", 0.5, 0.8333, 0.3584], ["H", 0.5, 0.3333, 0.3584], ["H", 0.6667, 0.6667, 0.3584], ["H", 0.8333, 0.0, 0.3584], ["H", 0.6667, 0.1667, 0.3584], ["H", 0.8333, 0.5, 0.3584], ["H", 0.0, 0.8333, 0.3584], ["H", 0.0, 0.3333, 0.3584], ["Si", 0.9984, 0.5039, 0.0002], ["Si", 0.1664, 0.8354, 0.0001], ["Si", 0.9989, 0.0049, 0.9993], ["Si", 0.1648, 0.3383, 0.0003], ["Si", 0.336, 0.669, 0.0015], ["Si", 0.3324, 0.1731, 0.9998], ["Si", 0.5015, 0.5056, 0.0011], ["Si", 0.6686, 0.8378, 0.9996], ["Si", 0.4985, 0.0021, 0.9996], ["Si", 0.6651, 0.3389, 0.0003], ["Si", 0.8331, 0.67, 0.9992], ["Si", 0.8313, 0.1696, 0.0002], ["C", 0.1664, 0.6687, 0.0146], ["C", 0.3328, 0.0043, 0.0136], ["C", 0.1654, 0.1704, 0.014], ["C", 0.3327, 0.5015, 0.015], ["C", 0.5019, 0.838, 0.0146], ["C", 0.4994, 0.3363, 0.0148], ["C", 0.6685, 0.6717, 0.0145], ["C", 0.8341, 0.0046, 0.0145], ["C", 0.6645, 0.17, 0.0137], ["C", 0.8323, 0.5032, 0.0144], ["C", 0.0002, 0.8375, 0.0133], ["C", 0.9977, 0.3366, 0.0144], ["Si", 0.1664, 0.6669, 0.0578], ["Si", 0.3333, 0.0008, 0.0574], ["Si", 0.1664, 0.1672, 0.0575], ["Si", 0.3331, 0.5, 0.058], ["Si", 0.5007, 0.8344, 0.0578], ["Si", 0.4999, 0.3336, 0.0579], ["Si", 0.6673, 0.6678, 0.0576], ["Si", 0.8336, 0.0008, 0.0576], ["Si", 0.6661, 0.1671, 0.0575], ["Si", 0.833, 0.5005, 0.0577], ["Si", 0.9998, 0.8341, 0.0572], ["Si", 0.9996, 0.3338, 0.0577], ["C", 0.1667, 0.5, 0.072], ["C", 0.3333, 0.8333, 0.072], ["C", 0.1667, 1.0, 0.072], ["C", 0.3333, 0.3333, 0.072], ["C", 0.5, 0.6667, 0.072], ["C", 0.5, 0.1667, 0.072], ["C", 0.6667, 0.5, 0.072], ["C", 0.8333, 0.8333, 0.072], ["C", 0.6667, 1.0, 0.072], ["C", 0.8333, 0.3333, 0.072], ["C", 0.0, 0.6667, 0.072], ["C", 0.0, 0.1667, 0.072], ["Si", 0.1667, 0.5, 0.1154], ["Si", 0.3333, 0.8333, 0.1154], ["Si", 0.1667, 1.0, 0.1154], ["Si", 0.3333, 0.3333, 0.1154], ["Si", 0.5, 0.6667, 0.1154], ["Si", 0.5, 0.1667, 0.1154], ["Si", 0.6667, 0.5, 0.1154], ["Si", 0.8333, 0.8333, 0.1154], ["Si", 0.6667, 1.0, 0.1154], ["Si", 0.8333, 0.3333, 0.1154], ["Si", 0.0, 0.6667, 0.1154], ["Si", 0.0, 0.1667, 0.1154], ["C", 0.1667, 0.6667, 0.1299], ["C", 0.3333, 0.0, 0.1299], ["C", 0.1667, 0.1667, 0.1299], ["C", 0.3333, 0.5, 0.1299], ["C", 0.5, 0.8333, 0.1299], ["C", 0.5, 0.3333, 0.1299], ["C", 0.6667, 0.6667, 0.1299], ["C", 0.8333, 0.0, 0.1299], ["C", 0.6667, 0.1667, 0.1299], ["C", 0.8333, 0.5, 0.1299], ["C", 0.0, 0.8333, 0.1299], ["C", 0.0, 0.3333, 0.1299], ["Si", 0.1667, 0.6667, 0.1732], ["Si", 0.3333, 0.0, 0.1732], ["Si", 0.1667, 0.1667, 0.1732], ["Si", 0.3333, 0.5, 0.1732], ["Si", 0.5, 0.8333, 0.1732], ["Si", 0.5, 0.3333, 0.1732], ["Si", 0.6667, 0.6667, 0.1732], ["Si", 0.8333, 0.0, 0.1732], ["Si", 0.6667, 0.1667, 0.1732], ["Si", 0.8333, 0.5, 0.1732], ["Si", 0.0, 0.8333, 0.1732], ["Si", 0.0, 0.3333, 0.1732], ["C", 1.0, 0.5, 0.1875], ["C", 0.1667, 0.8333, 0.1875], ["C", 0.0, 0.0, 0.1875], ["C", 0.1667, 0.3333, 0.1875], ["C", 0.3333, 0.6667, 0.1875], ["C", 0.3333, 0.1667, 0.1875], ["C", 0.5, 0.5, 0.1875], ["C", 0.6667, 0.8333, 0.1875], ["C", 0.5, 1.0, 0.1875], ["C", 0.6667, 0.3333, 0.1875], ["C", 0.8333, 0.6667, 0.1875], ["C", 0.8333, 0.1667, 0.1875], ["Si", 1.0, 0.5, 0.2309], ["Si", 0.1667, 0.8333, 0.2309], ["Si", 0.0, 0.0, 0.2309], ["Si", 0.1667, 0.3333, 0.2309], ["Si", 0.3333, 0.6667, 0.2309], ["Si", 0.3333, 0.1667, 0.2309], ["Si", 0.5, 0.5, 0.2309], ["Si", 0.6667, 0.8333, 0.2309], ["Si", 0.5, 1.0, 0.2309], ["Si", 0.6667, 0.3333, 0.2309], ["Si", 0.8333, 0.6667, 0.2309], ["Si", 0.8333, 0.1667, 0.2309], ["C", 0.1667, 0.6667, 0.2454], ["C", 0.3333, 0.0, 0.2454], ["C", 0.1667, 0.1667, 0.2454], ["C", 0.3333, 0.5, 0.2454], ["C", 0.5, 0.8333, 0.2454], ["C", 0.5, 0.3333, 0.2454], ["C", 0.6667, 0.6667, 0.2454], ["C", 0.8333, 0.0, 0.2454], ["C", 0.6667, 0.1667, 0.2454], ["C", 0.8333, 0.5, 0.2454], ["C", 0.0, 0.8333, 0.2454], ["C", 0.0, 0.3333, 0.2454], ["H", 0.1667, 0.6667, 0.2699], ["H", 0.3333, 0.0, 0.2699], ["H", 0.1667, 0.1667, 0.2699], ["H", 0.3333, 0.5, 0.2699], ["H", 0.5, 0.8333, 0.2699], ["H", 0.5, 0.3333, 0.2699], ["H", 0.6667, 0.6667, 0.2699], ["H", 0.8333, 0.0, 0.2699], ["H", 0.6667, 0.1667, 0.2699], ["H", 0.8333, 0.5, 0.2699], ["H", 0.0, 0.8333, 0.2699], ["H", 0.0, 0.3333, 0.2699], ["O", 0.1863, 0.8577, 0.7746], ["Hf", 0.0692, 0.8937, 0.8114], ["Hf", 0.8508, 0.554, 0.9268], ["O", 0.6582, 0.3415, 0.9618], ["O", 0.8555, 0.5021, 0.7177], ["O", 0.6649, 0.8794, 0.6623], ["Hf", 0.3227, 0.2564, 0.8166], ["O", 0.6849, 0.9272, 0.7345], ["O", 0.8486, 0.3608, 0.9153], ["Ti", 0.7874, 0.8779, 0.855], ["O", 0.8245, 0.8811, 0.8956], ["O", 0.9734, 0.7998, 0.721], ["O", 0.4941, 0.4868, 0.6671], ["O", 0.4189, 0.4837, 0.8311], ["Hf", 0.0525, 0.3986, 0.93], ["O", 0.1527, 0.3412, 0.9627], ["O", 0.7227, 0.6979, 0.8433], ["O", 0.321, 0.3453, 0.9125], ["Ti", 0.6955, 0.0878, 0.758], ["O", 0.0171, 0.0567, 0.7278], ["Hf", 0.8252, 0.3143, 0.6926], ["O", 0.2684, 0.0764, 0.7204], ["Hf", 0.3609, 0.0787, 0.8749], ["O", 0.859, 0.1084, 0.7771], ["O", 0.5068, 0.506, 0.9643], ["O", 0.9951, 0.6764, 0.8988], ["O", 0.8641, 0.5421, 0.7839], ["O", 0.6579, 0.5062, 0.904], ["Hf", 0.796, 0.8123, 0.7378], ["Ti", 0.1173, 0.9857, 0.7491], ["O", 0.5008, 0.3259, 0.7918], ["O", 0.4397, 0.2815, 0.8567], ["O", 0.0208, 0.0217, 0.6649], ["O", 0.5073, 0.1965, 0.9104], ["O", 0.6568, 0.5982, 0.7516], ["O", 0.1775, 0.832, 0.9625], ["O", 0.7498, 0.4472, 0.8452], ["O", 0.3459, 0.6756, 0.9645], ["O", 0.3348, 0.1665, 0.6666], ["O", 0.2265, 0.0492, 0.8372], ["Hf", 0.1645, 0.697, 0.8733], ["Hf", 0.6039, 0.4923, 0.8569], ["O", 0.3303, 0.1908, 0.9619], ["Hf", 0.6635, 0.1781, 0.9315], ["O", 0.395, 0.648, 0.723], ["Hf", 0.8147, 0.988, 0.931], ["Hf", 0.204, 0.5061, 0.6991], ["O", 0.6715, 0.025, 0.9105], ["O", 0.5348, 0.9881, 0.7812], ["O", 0.1004, 0.5167, 0.7902], ["Ti", 0.4906, 0.8924, 0.8233], ["O", 0.4566, 0.0154, 0.8426], ["Hf", 0.3168, 0.8086, 0.9383], ["Hf", 0.1622, 0.1593, 0.9294], ["O", 0.1889, 0.0425, 0.9003], ["Hf", 0.1625, 0.1665, 0.6941], ["O", 0.9922, 0.5026, 0.9622], ["Hf", 0.3129, 0.7893, 0.7562], ["Hf", 0.4651, 0.1245, 0.6995], ["O", 0.2816, 0.3751, 0.7158], ["Hf", 0.6585, 0.4138, 0.763], ["O", 0.8387, 0.6642, 0.962], ["Hf", 0.9739, 0.4783, 0.7535], ["O", 0.341, 0.6675, 0.6668], ["O", 0.4925, 0.9981, 0.961], ["O", 0.6552, 0.3055, 0.6669], ["O", 0.8207, 0.168, 0.9622], ["O", 0.5363, 0.334, 0.7232], ["O", 0.0087, 0.501, 0.6675], ["O", 0.9322, 0.8624, 0.7755], ["Hf", 0.2701, 0.5457, 0.8209], ["O", 0.351, 0.7279, 0.8479], ["O", 0.1568, 0.3075, 0.8136], ["O", 0.1421, 0.8066, 0.6674], ["O", 0.6833, 0.8499, 0.9627], ["O", 0.1456, 0.6401, 0.7275], ["O", 0.1834, 0.099, 0.7832], ["O", 0.998, 0.0173, 0.9612], ["O", 0.7677, 0.2934, 0.7637], ["Ti", 0.9855, 0.6823, 0.6927], ["O", 0.4164, 0.923, 0.7216], ["O", 0.053, 0.7215, 0.8353], ["O", 0.0993, 0.5059, 0.8517], ["O", 0.0041, 0.3567, 0.7202], ["O", 0.6609, 0.9277, 0.8393], ["O", 0.1913, 0.5979, 0.9129], ["O", 0.661, 0.1539, 0.7164], ["O", 0.8824, 0.2729, 0.8267], ["O", 0.0002, 0.1936, 0.9143], ["Hf", 0.5363, 0.8359, 0.6977], ["O", 0.8466, 0.1841, 0.6643], ["O", 0.4878, 0.9928, 0.6665], ["Ti", 0.9569, 0.1704, 0.8126], ["Hf", 0.5049, 0.509, 0.7122], ["O", 0.9518, 0.0003, 0.8318], ["O", 0.1632, 0.3358, 0.6656], ["O", 0.8466, 0.6597, 0.666], ["Hf", 0.4906, 0.3686, 0.9329], ["Hf", 0.9274, 0.4845, 0.8244], ["O", 0.3831, 0.7174, 0.7914], ["O", 0.32, 0.8799, 0.8958], ["O", 0.6506, 0.7175, 0.7033]]}, "structure_after_r2scan": {"lattice_angstrom": [[9.228, 5.328, 0.0], [-9.228, 5.328, 0.0], [0.0, 0.0, 43.619]], "sites_fractional": [["Si", 0.0021, 0.4986, 0.6284], ["Si", 0.1627, 0.8278, 0.6295], ["Si", 0.0023, 0.0012, 0.6281], ["Si", 0.1661, 0.3324, 0.6275], ["Si", 0.3352, 0.6657, 0.6284], ["Si", 0.3343, 0.1655, 0.6282], ["Si", 0.4997, 0.4971, 0.6296], ["Si", 0.6686, 0.8389, 0.6268], ["Si", 0.4987, 0.9961, 0.6281], ["Si", 0.6645, 0.3262, 0.6287], ["Si", 0.8334, 0.6644, 0.628], ["Si", 0.8351, 0.1651, 0.627], ["C", 0.1675, 0.665, 0.6144], ["C", 0.3307, 0.9966, 0.6149], ["C", 0.1694, 0.1676, 0.6137], ["C", 0.3344, 0.499, 0.6144], ["C", 0.4978, 0.8312, 0.6131], ["C", 0.5011, 0.3318, 0.6145], ["C", 0.6665, 0.6663, 0.6153], ["C", 0.8373, 0.0009, 0.6129], ["C", 0.6656, 0.1624, 0.6135], ["C", 0.8326, 0.4959, 0.6147], ["C", 0.9995, 0.832, 0.6142], ["C", 0.0013, 0.3338, 0.6133], ["Si", 0.1669, 0.6664, 0.5709], ["Si", 0.3324, 0.999, 0.571], ["Si", 0.1673, 0.167, 0.5705], ["Si", 0.3337, 0.4999, 0.5709], ["Si", 0.499, 0.8329, 0.5703], ["Si", 0.5002, 0.333, 0.5709], ["Si", 0.6665, 0.6664, 0.5711], ["Si", 0.8343, 0.0003, 0.5702], ["Si", 0.6662, 0.1657, 0.5705], ["Si", 0.8331, 0.4988, 0.5709], ["Si", 1.0, 0.8332, 0.5708], ["Si", 0.0004, 0.3338, 0.5703], ["C", 0.1667, 0.5, 0.5562], ["C", 0.3333, 0.8333, 0.5562], ["C", 0.1667, 1.0, 0.5562], ["C", 0.3333, 0.3333, 0.5562], ["C", 0.5, 0.6667, 0.5562], ["C", 0.5, 0.1667, 0.5562], ["C", 0.6667, 0.5, 0.5562], ["C", 0.8333, 0.8333, 0.5562], ["C", 0.6667, 1.0, 0.5562], ["C", 0.8333, 0.3333, 0.5562], ["C", 0.0, 0.6667, 0.5562], ["C", 0.0, 0.1667, 0.5562], ["Si", 0.1667, 0.5, 0.5128], ["Si", 0.3333, 0.8333, 0.5128], ["Si", 0.1667, 1.0, 0.5128], ["Si", 0.3333, 0.3333, 0.5128], ["Si", 0.5, 0.6667, 0.5128], ["Si", 0.5, 0.1667, 0.5128], ["Si", 0.6667, 0.5, 0.5128], ["Si", 0.8333, 0.8333, 0.5128], ["Si", 0.6667, 1.0, 0.5128], ["Si", 0.8333, 0.3333, 0.5128], ["Si", 0.0, 0.6667, 0.5128], ["Si", 0.0, 0.1667, 0.5128], ["C", 0.1667, 0.6667, 0.4984], ["C", 0.3333, 0.0, 0.4984], ["C", 0.1667, 0.1667, 0.4984], ["C", 0.3333, 0.5, 0.4984], ["C", 0.5, 0.8333, 0.4984], ["C", 0.5, 0.3333, 0.4984], ["C", 0.6667, 0.6667, 0.4984], ["C", 0.8333, 0.0, 0.4984], ["C", 0.6667, 0.1667, 0.4984], ["C", 0.8333, 0.5, 0.4984], ["C", 0.0, 0.8333, 0.4984], ["C", 0.0, 0.3333, 0.4984], ["Si", 0.1667, 0.6667, 0.4551], ["Si", 0.3333, 0.0, 0.4551], ["Si", 0.1667, 0.1667, 0.4551], ["Si", 0.3333, 0.5, 0.4551], ["Si", 0.5, 0.8333, 0.4551], ["Si", 0.5, 0.3333, 0.4551], ["Si", 0.6667, 0.6667, 0.4551], ["Si", 0.8333, 0.0, 0.4551], ["Si", 0.6667, 0.1667, 0.4551], ["Si", 0.8333, 0.5, 0.4551], ["Si", 0.0, 0.8333, 0.4551], ["Si", 0.0, 0.3333, 0.4551], ["C", 1.0, 0.5, 0.4408], ["C", 0.1667, 0.8333, 0.4408], ["C", 0.0, 0.0, 0.4408], ["C", 0.1667, 0.3333, 0.4408], ["C", 0.3333, 0.6667, 0.4408], ["C", 0.3333, 0.1667, 0.4408], ["C", 0.5, 0.5, 0.4408], ["C", 0.6667, 0.8333, 0.4408], ["C", 0.5, 1.0, 0.4408], ["C", 0.6667, 0.3333, 0.4408], ["C", 0.8333, 0.6667, 0.4408], ["C", 0.8333, 0.1667, 0.4408], ["Si", 1.0, 0.5, 0.3974], ["Si", 0.1667, 0.8333, 0.3974], ["Si", 0.0, 0.0, 0.3974], ["Si", 0.1667, 0.3333, 0.3974], ["Si", 0.3333, 0.6667, 0.3974], ["Si", 0.3333, 0.1667, 0.3974], ["Si", 0.5, 0.5, 0.3974], ["Si", 0.6667, 0.8333, 0.3974], ["Si", 0.5, 1.0, 0.3974], ["Si", 0.6667, 0.3333, 0.3974], ["Si", 0.8333, 0.6667, 0.3974], ["Si", 0.8333, 0.1667, 0.3974], ["C", 0.1667, 0.6667, 0.3829], ["C", 0.3333, 0.0, 0.3829], ["C", 0.1667, 0.1667, 0.3829], ["C", 0.3333, 0.5, 0.3829], ["C", 0.5, 0.8333, 0.3829], ["C", 0.5, 0.3333, 0.3829], ["C", 0.6667, 0.6667, 0.3829], ["C", 0.8333, 0.0, 0.3829], ["C", 0.6667, 0.1667, 0.3829], ["C", 0.8333, 0.5, 0.3829], ["C", 0.0, 0.8333, 0.3829], ["C", 0.0, 0.3333, 0.3829], ["H", 0.1667, 0.6667, 0.3584], ["H", 0.3333, 0.0, 0.3584], ["H", 0.1667, 0.1667, 0.3584], ["H", 0.3333, 0.5, 0.3584], ["H", 0.5, 0.8333, 0.3584], ["H", 0.5, 0.3333, 0.3584], ["H", 0.6667, 0.6667, 0.3584], ["H", 0.8333, 0.0, 0.3584], ["H", 0.6667, 0.1667, 0.3584], ["H", 0.8333, 0.5, 0.3584], ["H", 0.0, 0.8333, 0.3584], ["H", 0.0, 0.3333, 0.3584], ["Si", 0.9977, 0.5009, 0.0003], ["Si", 0.1663, 0.8326, 1.0], ["Si", 0.9985, 0.0017, 0.9993], ["Si", 0.1647, 0.3354, 0.0003], ["Si", 0.335, 0.6661, 0.0015], ["Si", 0.3319, 0.17, 0.0], ["Si", 0.501, 0.503, 0.0008], ["Si", 0.6678, 0.8348, 0.9996], ["Si", 0.4978, 0.9989, 0.9999], ["Si", 0.6648, 0.3359, 0.0003], ["Si", 0.8326, 0.6672, 0.9992], ["Si", 0.8317, 0.167, 0.0001], ["C", 0.1657, 0.6662, 0.0146], ["C", 0.3324, 0.0019, 0.0137], ["C", 0.165, 0.1678, 0.014], ["C", 0.3325, 0.4992, 0.0149], ["C", 0.5011, 0.8351, 0.0146], ["C", 0.499, 0.3341, 0.0147], ["C", 0.6679, 0.6691, 0.0143], ["C", 0.8336, 0.002, 0.0144], ["C", 0.6645, 0.1674, 0.0136], ["C", 0.8319, 0.5008, 0.0143], ["C", 1.0, 0.8348, 0.0132], ["C", 0.9978, 0.3343, 0.0143], ["Si", 0.1661, 0.6663, 0.0577], ["Si", 0.3332, 0.0003, 0.0574], ["Si", 0.1662, 0.1667, 0.0575], ["Si", 0.3331, 0.4995, 0.0579], ["Si", 0.5006, 0.8339, 0.0577], ["Si", 0.4998, 0.3332, 0.0578], ["Si", 0.6671, 0.6672, 0.0575], ["Si", 0.8335, 0.0003, 0.0576], ["Si", 0.6661, 0.1665, 0.0575], ["Si", 0.8329, 0.5, 0.0576], ["Si", 0.9998, 0.8336, 0.0572], ["Si", 0.9995, 0.3334, 0.0577], ["C", 0.1667, 0.5, 0.072], ["C", 0.3333, 0.8333, 0.072], ["C", 0.1667, 1.0, 0.072], ["C", 0.3333, 0.3333, 0.072], ["C", 0.5, 0.6667, 0.072], ["C", 0.5, 0.1667, 0.072], ["C", 0.6667, 0.5, 0.072], ["C", 0.8333, 0.8333, 0.072], ["C", 0.6667, 1.0, 0.072], ["C", 0.8333, 0.3333, 0.072], ["C", 0.0, 0.6667, 0.072], ["C", 0.0, 0.1667, 0.072], ["Si", 0.1667, 0.5, 0.1154], ["Si", 0.3333, 0.8333, 0.1154], ["Si", 0.1667, 1.0, 0.1154], ["Si", 0.3333, 0.3333, 0.1154], ["Si", 0.5, 0.6667, 0.1154], ["Si", 0.5, 0.1667, 0.1154], ["Si", 0.6667, 0.5, 0.1154], ["Si", 0.8333, 0.8333, 0.1154], ["Si", 0.6667, 1.0, 0.1154], ["Si", 0.8333, 0.3333, 0.1154], ["Si", 0.0, 0.6667, 0.1154], ["Si", 0.0, 0.1667, 0.1154], ["C", 0.1667, 0.6667, 0.1299], ["C", 0.3333, 0.0, 0.1299], ["C", 0.1667, 0.1667, 0.1299], ["C", 0.3333, 0.5, 0.1299], ["C", 0.5, 0.8333, 0.1299], ["C", 0.5, 0.3333, 0.1299], ["C", 0.6667, 0.6667, 0.1299], ["C", 0.8333, 0.0, 0.1299], ["C", 0.6667, 0.1667, 0.1299], ["C", 0.8333, 0.5, 0.1299], ["C", 0.0, 0.8333, 0.1299], ["C", 0.0, 0.3333, 0.1299], ["Si", 0.1667, 0.6667, 0.1732], ["Si", 0.3333, 0.0, 0.1732], ["Si", 0.1667, 0.1667, 0.1732], ["Si", 0.3333, 0.5, 0.1732], ["Si", 0.5, 0.8333, 0.1732], ["Si", 0.5, 0.3333, 0.1732], ["Si", 0.6667, 0.6667, 0.1732], ["Si", 0.8333, 0.0, 0.1732], ["Si", 0.6667, 0.1667, 0.1732], ["Si", 0.8333, 0.5, 0.1732], ["Si", 0.0, 0.8333, 0.1732], ["Si", 0.0, 0.3333, 0.1732], ["C", 1.0, 0.5, 0.1875], ["C", 0.1667, 0.8333, 0.1875], ["C", 0.0, 0.0, 0.1875], ["C", 0.1667, 0.3333, 0.1875], ["C", 0.3333, 0.6667, 0.1875], ["C", 0.3333, 0.1667, 0.1875], ["C", 0.5, 0.5, 0.1875], ["C", 0.6667, 0.8333, 0.1875], ["C", 0.5, 1.0, 0.1875], ["C", 0.6667, 0.3333, 0.1875], ["C", 0.8333, 0.6667, 0.1875], ["C", 0.8333, 0.1667, 0.1875], ["Si", 1.0, 0.5, 0.2309], ["Si", 0.1667, 0.8333, 0.2309], ["Si", 0.0, 0.0, 0.2309], ["Si", 0.1667, 0.3333, 0.2309], ["Si", 0.3333, 0.6667, 0.2309], ["Si", 0.3333, 0.1667, 0.2309], ["Si", 0.5, 0.5, 0.2309], ["Si", 0.6667, 0.8333, 0.2309], ["Si", 0.5, 1.0, 0.2309], ["Si", 0.6667, 0.3333, 0.2309], ["Si", 0.8333, 0.6667, 0.2309], ["Si", 0.8333, 0.1667, 0.2309], ["C", 0.1667, 0.6667, 0.2454], ["C", 0.3333, 0.0, 0.2454], ["C", 0.1667, 0.1667, 0.2454], ["C", 0.3333, 0.5, 0.2454], ["C", 0.5, 0.8333, 0.2454], ["C", 0.5, 0.3333, 0.2454], ["C", 0.6667, 0.6667, 0.2454], ["C", 0.8333, 0.0, 0.2454], ["C", 0.6667, 0.1667, 0.2454], ["C", 0.8333, 0.5, 0.2454], ["C", 0.0, 0.8333, 0.2454], ["C", 0.0, 0.3333, 0.2454], ["H", 0.1667, 0.6667, 0.2699], ["H", 0.3333, 0.0, 0.2699], ["H", 0.1667, 0.1667, 0.2699], ["H", 0.3333, 0.5, 0.2699], ["H", 0.5, 0.8333, 0.2699], ["H", 0.5, 0.3333, 0.2699], ["H", 0.6667, 0.6667, 0.2699], ["H", 0.8333, 0.0, 0.2699], ["H", 0.6667, 0.1667, 0.2699], ["H", 0.8333, 0.5, 0.2699], ["H", 0.0, 0.8333, 0.2699], ["H", 0.0, 0.3333, 0.2699], ["O", 0.1897, 0.8447, 0.7751], ["Hf", 0.0713, 0.8768, 0.8113], ["Hf", 0.851, 0.5462, 0.9277], ["O", 0.6582, 0.336, 0.9617], ["O", 0.8588, 0.4962, 0.7182], ["O", 0.6666, 0.8733, 0.6624], ["Hf", 0.3238, 0.2409, 0.8164], ["O", 0.6873, 0.9198, 0.7341], ["O", 0.8457, 0.3519, 0.915], ["Ti", 0.7836, 0.8598, 0.8549], ["O", 0.8166, 0.8661, 0.8958], ["O", 0.974, 0.7919, 0.7204], ["O", 0.4921, 0.4849, 0.6669], ["O", 0.4165, 0.4656, 0.8316], ["Hf", 0.0463, 0.3859, 0.9304], ["O", 0.1526, 0.3349, 0.9626], ["O", 0.7209, 0.6806, 0.843], ["O", 0.3227, 0.3347, 0.9118], ["Ti", 0.695, 0.0762, 0.7582], ["O", 0.021, 0.0508, 0.7282], ["Hf", 0.8245, 0.308, 0.6927], ["O", 0.2678, 0.0657, 0.72], ["Hf", 0.3579, 0.0644, 0.8752], ["O", 0.8558, 0.0915, 0.7775], ["O", 0.5058, 0.5005, 0.9639], ["O", 0.993, 0.6642, 0.8989], ["O", 0.866, 0.5277, 0.7841], ["O", 0.6577, 0.4939, 0.9041], ["Hf", 0.7973, 0.8027, 0.7381], ["Ti", 0.1173, 0.9761, 0.7489], ["O", 0.4997, 0.3128, 0.7905], ["O", 0.4443, 0.2641, 0.8555], ["O", 0.0208, 0.0189, 0.665], ["O", 0.5043, 0.1843, 0.9107], ["O", 0.6597, 0.5894, 0.7516], ["O", 0.1797, 0.828, 0.9623], ["O", 0.7473, 0.431, 0.8446], ["O", 0.343, 0.6704, 0.9644], ["O", 0.3358, 0.1637, 0.6667], ["O", 0.2234, 0.0337, 0.8377], ["Hf", 0.1617, 0.6784, 0.8741], ["Hf", 0.6033, 0.4758, 0.8576], ["O", 0.3298, 0.1842, 0.962], ["Hf", 0.663, 0.1705, 0.9317], ["O", 0.403, 0.6398, 0.7223], ["Hf", 0.8136, 0.9787, 0.9308], ["Hf", 0.2082, 0.5001, 0.6992], ["O", 0.67, 0.0166, 0.9107], ["O", 0.5302, 0.9669, 0.7807], ["O", 0.0927, 0.4879, 0.7913], ["Ti", 0.4842, 0.8704, 0.824], ["O", 0.4473, 0.9934, 0.842], ["Hf", 0.3206, 0.8064, 0.9387], ["Hf", 0.1628, 0.1513, 0.9295], ["O", 0.1873, 0.0319, 0.9006], ["Hf", 0.1645, 0.161, 0.694], ["O", 0.9891, 0.496, 0.9621], ["Hf", 0.3223, 0.7856, 0.7571], ["Hf", 0.4649, 0.116, 0.6993], ["O", 0.2847, 0.3681, 0.7157], ["Hf", 0.6608, 0.4043, 0.7624], ["O", 0.838, 0.6604, 0.962], ["Hf", 0.979, 0.47, 0.7535], ["O", 0.3401, 0.6641, 0.6668], ["O", 0.4919, 0.9931, 0.9612], ["O", 0.6595, 0.3054, 0.6666], ["O", 0.8235, 0.1655, 0.962], ["O", 0.5393, 0.3264, 0.7226], ["O", 0.0057, 0.4991, 0.6674], ["O", 0.9362, 0.8501, 0.7754], ["Hf", 0.2653, 0.5245, 0.8219], ["O", 0.3493, 0.7076, 0.8488], ["O", 0.1544, 0.2873, 0.8145], ["O", 0.1408, 0.8032, 0.6671], ["O", 0.6811, 0.8456, 0.9626], ["O", 0.1546, 0.6302, 0.7294], ["O", 0.1868, 0.0853, 0.7833], ["O", 0.9975, 0.0111, 0.9612], ["O", 0.7682, 0.2805, 0.7637], ["Ti", 0.9832, 0.6746, 0.6913], ["O", 0.4174, 0.9142, 0.7211], ["O", 0.0528, 0.7033, 0.8353], ["O", 0.0955, 0.4864, 0.8524], ["O", 0.0059, 0.3496, 0.7196], ["O", 0.6588, 0.9113, 0.8388], ["O", 0.1874, 0.5827, 0.9133], ["O", 0.661, 0.1447, 0.7162], ["O", 0.8778, 0.2504, 0.8279], ["O", 0.9988, 0.1825, 0.9142], ["Hf", 0.539, 0.8295, 0.6974], ["O", 0.8457, 0.1808, 0.6639], ["O", 0.4894, 0.9905, 0.666], ["Ti", 0.9547, 0.1519, 0.8131], ["Hf", 0.5089, 0.5035, 0.712], ["O", 0.9478, 0.9796, 0.8316], ["O", 0.1633, 0.3321, 0.6656], ["O", 0.8443, 0.6552, 0.6657], ["Hf", 0.4908, 0.3607, 0.9335], ["Hf", 0.9255, 0.4645, 0.8246], ["O", 0.3756, 0.6966, 0.7922], ["O", 0.316, 0.8654, 0.8953], ["O", 0.6573, 0.7115, 0.7032]]}, "definitions": "The barrier for holes is the channel's valence edge less the insulator's, and that for electrons is the insulator's conduction edge less the channel's. By our own rule, the glass's valence edge passes over one filled level for every 20 anions, which in oxides usually puts it 0.2 to 0.7 eV under the highest, and with nitrogen can put it further. Its conduction edge passes over up to as many empty levels that are spread over fewer than ten atoms.", "run_times": ["r²SCAN and HSE06 on the channel's crystal (8 atoms): 8 s on 16 vCPUs (Intel Xeon).", "melt, quench and vibrations of the glass with PET-MAD, 6 runs (105 atoms): 1,038 to 2,885 s each on 4 vCPUs (AMD EPYC, Intel Xeon).", "r²SCAN relaxation of the glass in the DFT code, 6 runs (105 atoms): 262 to 854 s each on 16 vCPUs (AMD EPYC, Intel Xeon).", "levels of the glass in the DFT code, once with HSE06 and twice with dielectric-dependent PBE0, 6 runs (105 atoms): 416 to 771 s each on 16 vCPUs (AMD EPYC, Intel Xeon).", "melt and quench of the insulator on the channel with PET-MAD, 10 runs (270 atoms): 1,219 to 1,654 s each on 16 vCPUs (AMD EPYC).", "r²SCAN relaxation of the stack in the DFT code, 10 runs (366 atoms): 202 to 742 s each on 16 vCPUs (AMD EPYC, Intel Xeon)."]}